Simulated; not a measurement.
{"formula": "RbGa3(SeO3)2F6", "space_group": "P6_3mc", "property": "piezoelectric response", "method": {"name": "r²SCAN, from the Berry phases and stresses of strained cells, the Born charges and the vibrations at Γ, at 0 K", "program": "dft", "known_error": "In our tests of r²SCAN on three crystals like wurtzite, d₃₃ was 2 to 20% from the measured one, and a soft crystal's coefficients, or those whose electrons' and atoms' parts largely cancel, can be much further off."}, "notes": ["The coefficients are the independent ones of one domain, in Voigt's notation, with x along a and y in the plane of a and b. e is for a held strain, and d for a free crystal. Both change sign in the inverted crystal.", "The remaining notes are on the crystal's structure and ground state.", "The gap in r²SCAN is typically 20 to 30% too narrow, by our tests."], "caution": "Some of these results are doubtful; see the notes after them.", "structure": {"cell": {"a": 7.181, "c": 11.737}, "sites": [["Rb", "2b", "1/3", "2/3", 0.0051], ["Ga", "6c", 0.1662, 0.8338, 0.305], ["Se", "2a", 0, 0, 0.0891], ["Se", "2b", "1/3", "2/3", 0.5224], ["O", "6c", 0.1244, 0.8756, 0.1507], ["O", "6c", 0.2092, 0.7908, 0.4615], ["F", "6c", 0.1283, 0.8717, 0.8457], ["F", "6c", 0.46, 0.54, 0.2679]], "relaxed_in": "r²SCAN", "starting_structure": "a measured one from the Crystallography Open Database"}, "values": {"largest_longitudinal_e_C_per_m2": 0.22, "largest_longitudinal_d_pC_per_N": 5.5, "largest_shear_d_pC_per_N": 12.3, "size_of_hydrostatic_d_pC_per_N": 3.8, "largest_longitudinal_g_mV_m_per_N": 76.1, "largest_thickness_coupling_k2_percent": 1.1, "largest_shear_thickness_coupling_k2_percent": null, "largest_clamped_film_e31f_C_per_m2": 0.14, "largest_harvesting_figure_GPa": 0.26, "e_C_per_m2": {"e15": 0.17, "e31": 0.16, "e33": 0.11}, "d_pC_per_N": {"d15": 12.3, "d31": 0.8, "d33": 2.1}, "elastic_constants_GPa": {"C11": 124, "C12": 33.6, "C13": 14.5, "C33": 41.4, "C44": 14.0}}, "ground_state": {"method": "r²SCAN", "program": "dft", "energy_above_hull_meV_per_atom": 0, "magnetic_order": "none"}, "notes_on_the_results": {"notes": ["The longitudinal e is largest in size along any direction 49° from c, at +0.22 C/m². Of that, +0.01 comes from the electrons with the atoms held, and +0.21 from the atoms' shifts, to which the vibration at 46 cm⁻¹ (86% Rb, by kinetic energy) gives +0.15.", "A plate's most nearly longitudinal thickness vibration has a coupling k² of up to 1.1%, with the plate's normal along any direction 30° from c. Along it, the static permittivity with the cell held is 7.2, and the stiffness against stretching is 47 GPa. A shear thickness vibration's k² is too unsure to count as a result, since a small error in the forces would change it by more than a quarter.", "In a film that its substrate holds in the plane, the transverse coefficient e₃₁,f, which is the charge on its faces for a stretch in the plane, is up to 0.14 C/m² in size, with the film's normal along any direction 55° from c. With that normal, e₃₁,f is −0.14 C/m² for a stretch along (x, y, z) = (−0.57, 0.00, 0.82) if the normal lies between x and z, against +0.02 for one across that. Of the −0.14, −0.01 comes from the electrons with the atoms held, and −0.13 from the atoms' shifts, to which the vibration at 46 cm⁻¹ (86% Rb, by kinetic energy) gives −0.21. The harvesting figure e₃₁,f²/ε is up to 0.26 GPa, with the normal along c, where e₃₁,f is 0.13 C/m² in size and the film's relative permittivity is 6.7.", "In size, the largest longitudinal d is 5.5 pC/N, along any direction 51° from c. The largest voltage coefficient g of a plate with electrodes on its faces, which is d over the free crystal's permittivity, both along its normal, is 76.1 mV m/N, along any direction 47° from c. The largest shear coefficient of any cut is 12.3 pC/N in size, with the field along any direction normal to c, and the shear in a plane that contains the field. The hydrostatic coefficient, which is the polarisation that an equal pressure on all sides gives, is 3.8 pC/N in size. For a field along the polar axis, in whichever sense gives the larger result, the least of the three principal strain coefficients is 0.8 pC/N. That is no further from zero than its error of 0.8 pC/N, so its sign isn't settled.", "Those oversensitive figures came out as follows: the shear k² 2.6%."]}, "run_times": {"this_property": ["r²SCAN DFPT Γ-point phonons, permittivity and Born charges with their ground state (36 atoms, 32 k-points, further k-points of its own for the field's response): 2.2 min on 16 vCPUs (Intel Xeon).", "r²SCAN single point with Berry-phase polarisation, 3 runs (36 atoms, 48 k-points): 36 to 70 s each on 4 vCPUs (Intel Xeon), summing to 2.5 min.", "r²SCAN single point with Berry-phase polarisation, 2 runs (36 atoms, 48 k-points): 27 to 32 s each on 16 vCPUs (Intel Xeon).", "Together these used 60 vCPU-minutes."]}}